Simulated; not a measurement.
{"formula": "K5U2Cl12", "space_group": "C2/m", "property": "relaxed structure and formation energy", "method": {"name": "r²SCAN+U (U = 1 eV on uranium)", "program": "dft", "known_error": "On oxides and halides of Ce and uranium in our tests, it missed measured formation enthalpies by 0.04 eV per atom on average."}, "notes": ["A learned potential took the relaxation's first steps, and DFT finished it. No distortion of lower symmetry was looked for, except any that an order of spins or orbitals brings, so the crystal may be unstable against one.", "The values with spin–orbit coupling rest on a further run, with no atom moved and the spins started along c. All the others leave it out.", "The hull is built from a list of measured and predicted phases of these elements, in the same method. Most of those were relaxed by a learned potential and then loosely by DFT, which in a few left the potential's cell as it was.", "The energies of the metals with a U, and of O₂, F₂ and Cl₂, each have a shift that is fitted to measured formation enthalpies.", "A label such as K1 counts that element's sites, in the structure's order.", "The formation energy is relative to bcc K, uranium's fitted energy and Cl₂'s fitted energy.", "Our list of phases has no other structure of this formula, so none was compared.", "The moments on uranium are the spins alone, without the orbital moment, which opposes the spin and is usually as large or larger. The real moments on uranium, and their order, may be quite different, or they may vanish.", "Uranium has no stable isotope, so this crystal is radioactive.", "The formation energy isn't corrected for spin–orbit coupling.", "r²SCAN+U can choose the wrong magnetic order, or give one to a crystal that really has none."], "caution": "Some of these results are doubtful; see the notes after them.", "values": {"formation_energy_eV_per_atom": -2.208, "energy_above_hull_meV_per_atom": 45, "band_gap_eV": 0.0, "states_at_fermi_level_per_eV_per_atom": 0.58, "unenhanced_sommerfeld_coefficient_mJ_per_K2_per_mol_of_atoms": 1.38, "density_g_per_cm3": 3.34, "volume_Å3_per_atom": 28.66, "magnetic_order": "ferromagnetic", "kind_of_order_is_decided_in_this_method": false, "net_moment_μB_per_formula_unit": 5.0, "band_gap_with_spin_orbit_eV": 0.0, "states_at_fermi_level_with_spin_orbit_per_eV_per_atom": 0.58, "dimensions_of_bonding": 3, "is_polar": false, "nearest_neighbours_Å": {"U–Cl": 2.73, "K–Cl": 3.04}, "neighbours": {"K1": "6 Cl (2 at 3.09 and 4 at 3.17 Å)", "K2": "8 Cl at 3.04 to 3.69 Å and 1 K at 3.47 Å [2 more Cl at 4.38 Å]", "K3": "8 Cl at 3.06 to 3.67 Å", "U": "8 Cl at 2.73 to 2.95 Å", "Cl1": "2 U at 2.95 Å and 3 K (1 at 3.09, 1 at 3.15 and 1 at 3.29 Å)", "Cl2": "2 U at 2.91 Å and 2 K at 3.04 and 3.06 Å", "Cl3": "1 U at 2.78 Å and 4 K at 3.17 to 3.67 Å", "Cl4": "1 U at 2.73 Å and 3 K (1 at 3.12, 1 at 3.16 and 1 at 3.69 Å)"}, "lowest_mixture_of_other_formulas": [{"formula": "K2UCl6", "space_group": "P2_1/c", "share_of_atoms": 0.474, "formation_energy_eV_per_atom": -2.212, "structure_is_from": "Alexandria"}, {"formula": "K2UCl5", "space_group": "Pnma", "share_of_atoms": 0.421, "formation_energy_eV_per_atom": -2.305, "structure_is_from": "the Materials Project"}, {"formula": "KCl", "space_group": "Fm-3m", "share_of_atoms": 0.105, "formation_energy_eV_per_atom": -2.226, "structure_is_from": "the Materials Project"}], "energy_above_that_mixture_meV_per_atom": 45}, "structure": {"cell": {"a": 16.231, "b": 9.832, "c": 7.649, "beta": 116.82}, "sites": [["K", "2a", 0, 0, 0], ["K", "4i", 0.2366, 0, 0.298], ["K", "4i", 0.2883, 0, 0.8433], ["U", "4h", 0, 0.2522, 0.5], ["Cl", "4i", 0.0864, 0, 0.4515], ["Cl", "4i", 0.4204, 0, 0.2812], ["Cl", "8j", 0.127, 0.1831, 0.8801], ["Cl", "8j", 0.1277, 0.3107, 0.3701]], "relaxed_in": "r²SCAN+U (U = 1 eV on uranium)", "before_relaxation": {"source": "a calculated one from the Alexandria database", "space_group": "C2/m", "cell": {"a": 16.349, "b": 9.877, "c": 7.767, "beta": 116.52}, "sites": [["K", "2a", 0, 0, 0], ["K", "4i", 0.2393, 0, 0.3072], ["K", "4i", 0.2922, 0, 0.8508], ["U", "4h", 0, 0.2513, 0.5], ["Cl", "4i", 0.0855, 0, 0.4512], ["Cl", "4i", 0.4213, 0, 0.2868], ["Cl", "8j", 0.125, 0.184, 0.8729], ["Cl", "8j", 0.1253, 0.3097, 0.3675]]}}, "notes_on_the_results": {"notes": ["The states at the Fermi level are averaged over about 0.1 eV. Its bands overlap so little that this average may be what gives it most of them, so they and the Sommerfeld coefficient are only rough.", "Another state ties with parallel spins, which are shown by convention.", "Through its 8 Cl, U shares edges with 2 U. That count leaves out K.", "The magnetic order is undecided, since the lowest states are too close to rank with confidence.", "Occupations of the f shells' natural orbitals, out of 1 for each spin, with U = 1 eV on uranium: U, majority 1.00, 0.99, 0.54, 0.07, 0.05, 0.04, 0.03 and minority 0.05, 0.04 × 2, 0.03 × 2, 0.02, 0.01. These 5f orbitals are found without spin–orbit coupling, which would mix them, so the real states are combinations of them.", "The electrons with a U may settle in several states, and this is the lowest that a search found in this cell.", "Any gap is under 0.05 eV, as the valence and conduction bands touch or nearly do.", "The crystal comes out as a metal with its U, which suits insulators: a U favours moments, and an order of charges or orbitals that would open a gap can be missed."]}, "run_times": {"relaxation_and_ground_state": ["The learned potential PET-OMat, first guess at the structure, which DFT may not use (19 atoms): 10 s on 4 vCPUs (AMD EPYC).", "r²SCAN+U single point, 21 runs: from 26 s (19 atoms, 64 k-points, spin-polarised, light settings) to 7.8 min (38 atoms, 120 k-points, spin-polarised) on 16 vCPUs (Intel Xeon), summing to 33 min.", "r²SCAN+U single point (38 atoms, 120 k-points, spin-polarised): 1.8 h on 32 vCPUs (Intel Xeon).", "r²SCAN+U single point, 2 runs (19 atoms, 12 k-points, spin-polarised, light settings): 33 to 37 s each on 4 vCPUs (Intel Xeon).", "r²SCAN+U search for the lowest filling of the orbitals, 2 runs (19 atoms, 6 k-points, spin-polarised, light settings): 45 s to 7.5 min each on 4 vCPUs (Intel Xeon).", "r²SCAN+U relaxation (19 atoms, 72 k-points, spin-polarised, 8 steps): 7.3 min on 16 vCPUs (Intel Xeon).", "r²SCAN+U single point, with its SCF unconverged (38 atoms, 120 k-points, spin-polarised): 23 min on 32 vCPUs (Intel Xeon).", "r²SCAN+U single point with band energies, 2 runs (19 atoms, 240 k-points, spin-polarised): 2.4 min (bands at 31 k-points) and 10 min (bands at 142 k-points) on 16 vCPUs (Intel Xeon).", "r²SCAN+U single point with density of states (19 atoms, 36 k-points, 288-point k-mesh for the density of states, spin-polarised): 75 s on 16 vCPUs (Intel Xeon).", "r²SCAN+U+SOC single point with density of states (19 atoms, 36 k-points, 288-point k-mesh for the density of states): 6.8 min on 16 vCPUs (Intel Xeon).", "Together these used 86 vCPU-hours."]}}